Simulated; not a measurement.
{"formula": "Ca2MgCrN4", "space_group": "Pmn2_1", "property": "orbital make-up of the electronic states", "method": {"name": "r²SCAN, with Löwdin's projections of the states", "program": "our DFT code", "known_error": "In our tests on 61 crystals, our DFT code and VASP agreed within 0.05 eV on a centre and 1 point on a share nine times in ten, but another choice of orbitals often changes a share by 10 to 60% of itself, and typically moves a centre by 0.1 eV, or by 0.3 for an early metal's d and 0.7 for a metal's p."}, "notes": ["Our DFT code projects the states on free atoms' orbitals, made orthogonal by Löwdin's method, and our own script averages over energy, so counts and shares are approximate.", "A shell's centre is the mean energy of the middle 80% of its filled states, over all its element's atoms, and its marks are the means around their 10% and 90% points. Its count includes its share of the bonds, so a formally empty shell has one too.", "What a shell has below the lowest energy that is counted, as in the 2s bands of N, O and F, is left out, so its count can be short.", "Energies are from the valence-band top, and states are counted down to −12 eV. A shell may have gaps between its marks, so its centre is a mean and needn't be a level. Weight in a distant band can pull a mark far out, and the centre too.", "The shares of the highest filled and the lowest empty state are means over any states that are degenerate with them. Those within 0.3 eV can differ, since a flatter band nearby can outweigh that state.", "The rest of the states lies in shells that aren't named, such as most elements' outer s, or in no orbital, as between the atoms. Most metals' empty p shells aren't projected on, so their neighbours' counts and shares take in part of that weight.", "The empty d shell of Ca is projected on for the shares, and not for the counts.", "The d shell of Ca is wide enough to take in part of the neighbours' states, so its weight in the filled states can be too high.", "The remaining notes are on the crystal's structure and ground state.", "The gap in r²SCAN is typically 20 to 30% too narrow, by our tests."], "structure": {"cell": {"a": 6.875, "b": 6.209, "c": 5.384}, "sites": [["Ca", "4b", 0.2487, 0.1888, 0], ["Mg", "2a", 0, 0.3427, 0.4864], ["Cr", "2a", 0, 0.6689, 0.9769], ["N", "2a", 0, 0.4212, 0.1163], ["N", "2a", 0, 0.6287, 0.6652], ["N", "4b", 0.2193, 0.8111, 0.0455]], "relaxed_in": "r²SCAN", "starting_structure": "a calculated one from the Alexandria database"}, "values": {"filled_shells": {"Cr 3d": {"electrons_per_atom": 4.2, "centre_eV": -3.45, "lower_mark_eV": -4.2, "upper_mark_eV": -2.6}, "N 2p": {"electrons_per_atom": 4.4, "centre_eV": -2.18, "lower_mark_eV": -3.8, "upper_mark_eV": -0.5}}, "shares_within_0.3_eV_of_the_valence_band_top_percent": {"N 2p": 91, "Ca 3d": 6, "Cr 3d": 1, "the rest": 3}, "shares_within_0.3_eV_of_the_conduction_band_bottom_percent": {"Cr 3d": 52, "N 2p": 24, "Ca 3d": 12, "the rest": 12}, "shares_of_the_highest_filled_state_percent": {"N 2p": 95, "Ca 3d": 1, "Cr 3d": 1, "the rest": 3}, "shares_of_the_lowest_empty_state_percent": {"Cr 3d": 48, "N 2p": 20, "Ca 3d": 15, "the rest": 17}}, "ground_state": {"method": "r²SCAN", "program": "our DFT code", "energy_above_hull_meV_per_atom": 106, "magnetic_order": "none"}, "run_times": {"this_property": ["Our DFT code, r²SCAN single point with density of states, 2 runs (16 atoms, 80 k-points, 792-point k-mesh for the density of states): 30 s each on 16 vCPUs (AMD EPYC).", "Of these, the runs added for the analysis of the shells (methods run: r²SCAN) used 8.0 vCPU-minutes.", "Of these, the runs added for the analysis of the band edges (methods run: r²SCAN) used 8.0 vCPU-minutes.", "A calculation may also rest on runs that weren't added for it."]}}